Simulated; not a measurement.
{"formula": "RhTe2", "space_group": "P-3m1", "property": "phonon-limited electrical resistivity", "method": {"name": "Harmonic phonons and their coupling to the electrons by linear response in PBEsol, with spin–orbit coupling, and then the Boltzmann equation, whose result our own script scales to the converged plasma energy", "program": "dft", "known_error": "In our tests on 16 heavy metals it gave 0.6 to 1.3 times the measured resistivities, and typically 0.85 times."}, "notes": ["The mesh of phonons stands for a supercell 12 Å wide. The electrons' smearing of 0.4 eV, with which the phonons were calculated, can hide a weak charge-density wave. For the sums over the Fermi surface, the phonons and their coupling were interpolated onto a much denser mesh.", "The resistivity that is given without an axis is the inverse of the conductivity's mean over directions, the mean free path is a mean too, and the plasma energy a root mean square.", "The wire is a square one along the best of three directions at right angles, whose walls scatter every electron diffusely. Wires in other directions may differ: in our two tests on cubic metals, they gave up to 7% more in NiAl, and about twice as much in ReO₃.", "In our tests on 19 superconductors, which were without spin–orbit coupling, λ in PBEsol missed the value inferred from experiment by a factor of 1.4 on average.", "It's in PBEsol since we don't run r²SCAN's linear response with spin–orbit coupling.", "The remaining notes are on the crystal's structure and ground state.", "A real form can lie above another if it is made at high pressure or temperature. DFT can also misrank two forms, as r²SCAN puts rutile above anatase, and hcp Co above bcc."], "caution": "Some of these results are doubtful; see the notes after them.", "structure": {"cell": {"a": 3.922, "c": 5.405}, "sites": [["Rh", "1a", 0, 0, 0], ["Te", "2d", "1/3", "2/3", 0.254]], "relaxed_in": "r²SCAN+rVV10", "starting_structure": "a calculated one from the Materials Project"}, "values": {"resistivity_300K_microohm_cm": 27, "resistivity_by_axis_300K_microohm_cm": {"a": 23, "c": 42}, "resistivity_rise_300K_percent_per_K": 0.35, "resistivity_77K_microohm_cm": 5.3, "resistivity_of_8nm_wire_along_best_of_three_axes_300K_microohm_cm": 37, "current_weighted_mean_free_path_300K_nm": 5.3, "drude_lifetime_300K_fs": 6.8, "electronic_thermal_conductivity_by_wiedemann_franz_300K_W_per_m_K": 27, "plasma_energy_eV": 5.2, "plasma_energy_by_axis_eV": {"a": 5.6, "c": 4.2}, "root_mean_square_fermi_speed_1e6_m_per_s": 0.67, "states_of_both_spins_at_fermi_level_per_eV_per_atom": 0.53, "electron_phonon_coupling_lambda": 0.61, "transport_electron_phonon_coupling": 0.62, "phonon_energy_below_which_half_of_the_transport_coupling_lies_meV": 10, "phonon_energy_below_which_half_of_the_resistivity_at_77K_lies_meV": 8.9}, "ground_state": {"method": "r²SCAN+rVV10", "program": "dft", "energy_above_hull_meV_per_atom": 38, "magnetic_order": "none"}, "notes_on_the_results": {"notes": ["The values aren't for the structure given, but for the one to which it relaxes again in PBEsol without dispersion forces or spin–orbit coupling, where its volume is 2.6% smaller.", "In μΩ cm, the resistivity is 1207 times the transport coupling, λ_tr, over the square of the plasma energy in eV, times 0.98 for how fully 300 K excites the phonons, and times 0.99 for the rest: the current favours the states that scatter least, and the bands change within kT of the Fermi level. The rise with temperature and the value at 77 K are by Ziman's formula, which at 77 K lay 10 to 80% above the full Boltzmann equation in our tests.", "The mean free path isn't scaled to the converged plasma energy, and its convergence with the mesh for the Fermi surface wasn't checked. With an eighth of the points on the mesh for the Fermi surface, the resistivity comes out within 1%, and the wire's differs by under 1%. The full mesh's density of states is within 3% of the converged one. The phonons' own mesh wasn't refined. At q = (0.5, 0, 0) and q = (0.5, 0, 0.5) in the reciprocal axes of the cell that is given, where a distortion would double the primitive cell, the phonons are merely interpolated, so an instability there could be missed.", "The remaining notes are on the crystal's structure and ground state.", "The crystal lies 38 meV per atom above another structure of this formula, one built by analogy with a form of IrTe₂, in space group C2/m."]}, "run_times": {"this_property": ["PBEsol single point (3 atoms, 144 k-points): 3 s on 4 vCPUs (Intel Xeon Platinum 8375C).", "PBEsol relaxation, 2 runs (3 atoms): 8 s (700 k-points, 7 steps) and 16 s (3,757 k-points, 6 steps) on 4 vCPUs (Intel Xeon 6975P-C).", "PBEsol+SOC DFPT electron–phonon coupling with its ground state, Boltzmann resistivity and Eliashberg equations (3 atoms, 486 k-points, 18-point q-mesh, 18,000-point fine k- and q-mesh): 23 min on 60 vCPUs (AMD EPYC).", "Together these used 23 vCPU-hours."]}}